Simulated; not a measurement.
{"formula": "AsI3", "space_group": "R-3", "property": "relaxed structure and ground state", "method": {"name": "PBE0", "program": "dft", "in_general": "The crystal is relaxed with density functional theory in a plane-wave PAW code, using PBE0, a hybrid functional with a quarter of exact exchange, with spin. DFT starts from a learned potential's guess (PET-MAD or PET-OMat) where that lies near the starting structure, and from the starting structure too where the guess goes far. A few collinear magnetic orders are tried wherever a moment survives, and the relaxation keeps the starting symmetry unless such an order lowers it. All this is at 0 K, for perfectly ordered crystals, without zero-point energy, spin–orbit coupling, a Hubbard U or long-range dispersion forces. Here r²SCAN relaxes each crystal first and searches its magnetic orders. PBE0 then relaxes it again on a coarser k-mesh, and its energy is corrected to the usual mesh by the change that r²SCAN shows between the two. In HSE06, where we tested it, that leaves an error of about 2 meV per atom in an insulator, and up to 20 in a metal. Where both functionals give a crystal no moments and a gap of over 0.15 eV, and r²SCAN shows that the coarser mesh displaces its structure, that is corrected in the same way.", "caveats": ["Spin–orbit coupling, which is left out, may narrow this gap. In our tests on 207 iodides, pooled over methods from PBE and r²SCAN to hybrids and G₀W₀, it took 0.2 eV off the gap in the median, and up to 0.5."]}, "caution": "Some of these results are doubtful; see the notes after them.", "values": {"volume_Å3_per_atom": 48.38, "density_g_per_cm3": 3.91, "formation_energy_eV_per_atom": -0.217, "band_gap_eV": 3.85, "least_direct_gap_eV": 3.9, "magnetic_order": "none"}, "structure": {"cell": {"a": 7.57, "c": 23.395}, "sites": [["As", "6c", 0, 0, 0.1929], ["I", "18f", 0.0057, 0.3046, 0.755]], "relaxed_in": "PBE0", "starting_structure": "a measured one from the Crystallography Open Database", "before_relaxation": {"space_group": "R-3", "cell": {"a": 7.208, "c": 21.436}, "sites": [["As", "6c", 0, 0, 0.1985], ["I", "18f", 0, 0.3182, 0.7489]]}}, "measured": ["Measured at an unlisted temperature: a = 7.208 Å and c = 21.436 Å (Trotter, Zeitschrift für Kristallographie 121, 81, 1965; COD 9008097). The relaxed volume is 20.4% larger. In the measured cell, the relaxed fractional coordinates put every atom within 0.18 Å of its measured place."], "notes_on_the_results": {"notes": ["Relaxed AsI₃: space group R-3, 8 atoms in the primitive cell, 48.38 Å³ per atom, 3.91 g/cm³", "Neighbours: As has 3 I at 2.59 Å [AsI₃ trigonal pyramid]. I has 1 As at 2.59 Å.", "The strongest bonds, judged by their lengths, form separate AsI₃ groups, and the shortest contact between those is As–I at 3.58 Å.", "Formation energy: −0.217 eV per atom, from grey As (space group R-3m) and solid I₂ (space group Cmce).", "Magnetism: no moments.", "r²SCAN had relaxed the crystal to 42.75 Å³ per atom.", "Band gap (PBE0): 3.85 eV, indirect, from a point near k = (0, 0.14, 1.5) to Γ. The least direct gap is 3.90 eV, at the zone-boundary point k = (0, 0, 1.5). Spin–orbit coupling, which is left out, may narrow this gap. In our tests on 207 iodides, pooled over methods from PBE and r²SCAN to hybrids and G₀W₀, it took 0.2 eV off the gap in the median, and up to 0.5. On this structure r²SCAN's gap is 2.63 eV, and its least direct gap is 2.71 eV. Here k is in the reciprocal axes of the conventional cell."], "on_the_method": {"caveats": ["Its layers, chains or molecules are all but unbound in this functional, so its volume probably depends on where the relaxation stopped."]}}, "run_times": {"this_calculation": ["r²SCAN single point, 3 runs (8 atoms): from 4 s (16 k-points) to 7 s (100 k-points) on 4 vCPUs (AMD EPYC), summing to 17 s.", "r²SCAN relaxation (8 atoms, 32 k-points, 6 steps): 10 s on 4 vCPUs (AMD EPYC).", "r²SCAN relaxation (8 atoms, 100 k-points, 2 steps): 10 s on 16 vCPUs (Intel Xeon).", "PBE0 relaxation, 2 runs (8 atoms, 16 k-points): 17 s (2 steps) and 46 s (8 steps) on 16 vCPUs.", "r²SCAN single point with band energies, 2 runs (8 atoms, 25 k-points): 8 s (bands at 21 k-points) and 12 s (bands at 51 k-points) on 4 vCPUs (AMD EPYC).", "PBE0 single point with band energies (8 atoms, 25 k-points, bands at 3 k-points): 17 s on 16 vCPUs (AMD EPYC).", "Together these used 27 vCPU-minutes."]}}